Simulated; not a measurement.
{"formula": "Cs2KVF6", "space_group": "R-3m", "property": "band gap", "method": {"name": "HSE06, without phonons or spin–orbit coupling", "program": "dft", "known_error": "In our tests on 44 magnetic insulators of 3d metals, HSE06 missed the measured gap, mostly an edge of absorption, by 0.7 eV on average, and was usually too wide."}, "notes": ["The least direct gap is taken within one spin.", "Excitations within a partly filled d shell can absorb light far below this gap.", "Coordinates of k are in the reciprocal axes of the conventional cell.", "The remaining notes are on the crystal's structure and ground state.", "r²SCAN+U can choose the wrong magnetic order, or give one to a crystal that really has none.", "With a U, an order of the d orbitals can distort a crystal far more than it really does."], "caution": "The crystal's structure or ground state is in some doubt; see the notes after the results.", "values": {"band_gap_eV": 3.68, "gap_type": "indirect", "valence_top_at": "zone-boundary point k = (0, 0.5, 1)", "conduction_bottom_at": "Γ", "least_direct_gap_eV": 3.72, "least_direct_gap_at": "Γ", "sizes_of_the_largest_moments_within_atomic_spheres_μB": {"V": 1.55}}, "structure": {"cell": {"a": 6.385, "c": 15.72}, "sites": [["Cs", "6c", 0, 0, 0.2492], ["K", "3a", 0, 0, 0], ["V", "3b", 0, 0, 0.5], ["F", "18h", 0.144, 0.856, 0.5719]], "relaxed_in": "r²SCAN+U (U = 1 eV on V)", "starting_structure": "a measured one from the Crystallography Open Database"}, "ground_state": {"method": "r²SCAN+U", "program": "dft", "energy_above_hull_meV_per_atom": 0, "band_gap_eV": 1.86, "magnetic_order": "ferromagnetic", "kind_of_order_is_decided_in_this_method": false}, "notes_on_the_results": {"notes": ["Both edges belong to the majority spin.", "The remaining notes are on the crystal's structure and ground state.", "The crystal's structure is within 0.1 Å of space group Fm-3m.", "The crystal's relaxation began in space group Fm-3m with 10 atoms in the primitive cell, and didn't keep that symmetry.", "The magnetic order is undecided, since the lowest states are too close to rank with confidence."]}, "run_times": {"this_property": ["HSE06 single point with band energies (10 atoms, 50 k-points, bands at 2 k-points, spin-polarised): 27 s on 16 vCPUs (AMD EPYC)."]}}